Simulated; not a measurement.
{"material": "amorphous SiO₂/largely crystalline HfO₂ with an oxide layer of 75% La and 25% Zr", "family": "dipole layers between amorphous silica and largely crystalline hafnia", "design": {"dopant": "La", "codopant": "Zr", "share": 25}, "added_cations_1e14_per_cm2": {"La": 5.44, "Zr": 1.81}, "method": "Learned potentials made this structure. NEP89 quenched the two films, and PET-MAD relaxed them, and then, with every mass set to 25 u, melted the middle of the stack at 5000 K, held it at 3200 K for 4.5 ps, cooled it to 1400 K in 9 ps and then to 100 K, and relaxed it. r²SCAN at 500 eV (PAW, Γ point, dipole correction) then relaxed it for up to 12 steps, towards 0.12 eV/Å. Atoms tagged 0 stayed where the potentials put them, and those tagged 2 moved as one body. The undoped stacks' and crystalline oxides' values were calculated beforehand in the DFT code, with the same PAW files. A threshold shift is the vacuum step of a blank, which is the same stack with a layer of HfO₂, less this stack's.", "check_against_measurements": "This method missed its check: for six elements, differences between mean shifts were 0.32 V off, where 0.25 was allowed and predicting no change gives 0.44. That supports a large change's direction, and not its size. The other quantities are unchecked. No measured shift was compared for Zr.", "limits": "There is no silicon channel, gate metal or fixed charge, and the layer was put at the interface by hand. The potentials have no explicit long-range electrostatics. PET-MAD's energies favour large dipoles more than r²SCAN's do, so it probably exaggerates differences between layers. The slab's free faces can set its gap. The melt's height is fixed by an assumed volume for each oxide, which the added thickness mostly repeats.", "note": "This is one small glass. Its step scatters from glass to glass by 0.6 to 1.2 V, depending on the layer, so only the mean of many is a prediction. A state's shares are as the DFT code divides it among the atoms, and another division would give other shares.", "zero_of_the_shifts": "The blank only adds HfO₂ to HfO₂, which should shift nothing, yet its vacuum step lies 0.26 ± 0.05 V from that of the stack with no layer, for an unknown cause. So the zero of these shifts is unsure by about that much, and those from the blank were mostly more negative than the measured ones.", "threshold_shift_of_all_cells_V": {"mean": -0.582, "standard_error": 0.071, "cells": 128, "mean_from_the_stack_with_no_layer": -0.317}, "r2SCAN": {"vacuum_step_hafnia_less_silica_eV": -1.513, "slab_gap_eV": 4.334, "highest_filled_state_shares": {"Si": 0.01, "O": 0.94, "Hf": 0.0, "La": 0.05, "Zr": 0.0}, "lowest_empty_state_shares": {"Si": 0.0, "O": 0.4, "Hf": 0.56, "La": 0.03, "Zr": 0.01}, "threshold_shift_V": -0.462, "largest_force_left_eV_per_angstrom": 0.099, "dopants": {"La": {"effective_coordination_number": 5.58, "oxygen_bond_angstrom": 2.444, "share_of_its_oxygens_on_Si": 0.52, "share_of_its_oxygens_on_Hf": 0.48}, "Zr": {"effective_coordination_number": 4.53, "oxygen_bond_angstrom": 2.03, "share_of_its_oxygens_on_Si": 0.56, "share_of_its_oxygens_on_Hf": 0.22}}, "Si_O_Si_bridges": 39, "oxygens_on_one_Si": 18, "O_O_bonds": 0}, "structure_from_the_learned_potentials": {"cell_angstrom": [10.5, 10.5, 30.0], "elements": "Si Si O O O Si O Si Si O O Si O O Si O O O O O O Si O O Si Si Si Si O O O Si O O O O Si O Si O O O O O Si O O O Si O O Si O Si O O Si O O O Si O Si O O O O O Si O Si O O O O Hf O Hf O Hf O O Hf O Hf Hf O O Hf O O O Hf O Hf O Hf O O O Hf O Hf O Hf Hf O Hf O O O O O O O O O O O O Hf O O O O Hf Hf O O Hf O O O Hf Hf Hf O Hf O O Hf O O O O O O O O La O O La La La O La O O La O Zr O Zr O", "tags": "011011000100011110110110101111011001110111111100100100111010000011000100212111112222122221121212211111221112212111212121221212121222212221112211111111111111111111111", "positions_angstrom": [[5.265, 9.789, 6.521], [7.574, 5.734, 9.568], [1.154, 2.562, 17.34], [4.364, 3.748, 6.926], [8.624, 5.207, 10.692], [1.42, 5.296, 13.077], [2.082, 4.79, 7.576], [4.171, 7.804, 8.534], [0.012, 1.104, 7.248], [5.067, 7.587, 12.462], [4.382, 6.175, 8.253], [0.307, 8.926, 6.256], [2.952, 1.602, 7.731], [9.813, 2.892, 11.234], [8.965, 9.194, 11.49], [7.744, 2.159, 12.801], [5.212, 5.048, 13.771], [5.263, 8.869, 7.898], [7.614, 2.167, 10.098], [9.922, 8.773, 12.725], [6.665, 4.502, 9.046], [6.577, 7.36, 11.91], [1.799, 2.924, 9.485], [0.81, 10.486, 6.359], [1.012, 2.009, 15.845], [8.231, 9.89, 6.493], [3.487, 7.751, 12.911], [6.535, 5.734, 14.36], [0.534, 5.675, 14.378], [2.687, 8.878, 11.955], [0.596, 0.721, 8.746], [3.79, 5.36, 17.301], [9.003, 0.31, 11.338], [3.448, 6.298, 5.885], [4.139, 8.991, 5.595], [6.624, 6.8, 15.604], [3.652, 9.715, 10.88], [5.741, 3.546, 11.264], [2.056, 1.378, 9.064], [3.567, 8.576, 14.29], [9.261, 8.376, 10.101], [0.098, 3.156, 15.123], [6.614, 6.743, 10.435], [7.382, 4.444, 14.919], [10.039, 4.406, 10.678], [4.877, 10.311, 11.689], [1.498, 8.148, 5.465], [10.365, 4.466, 9.052], [8.548, 1.872, 11.398], [6.758, 9.815, 5.834], [2.825, 8.132, 7.676], [6.33, 3.123, 9.841], [8.307, 6.558, 8.345], [2.994, 7.885, 6.068], [4.024, 8.354, 10.016], [2.811, 0.344, 10.06], [2.59, 2.361, 13.49], [8.932, 0.849, 6.884], [7.398, 8.781, 11.96], [9.318, 9.075, 5.567], [3.603, 5.219, 7.146], [0.397, 2.699, 7.137], [4.455, 2.186, 7.532], [5.073, 0.924, 6.695], [2.208, 3.901, 13.28], [0.57, 5.168, 11.672], [5.297, 2.321, 8.931], [10.45, 8.149, 7.674], [1.056, 3.74, 8.246], [7.317, 6.506, 13.114], [9.045, 8.014, 8.504], [8.076, 9.159, 7.926], [2.031, 5.594, 24.475], [5.443, 6.966, 20.106], [9.027, 5.593, 24.472], [8.994, 8.468, 19.203], [3.81, 2.396, 18.119], [3.778, 5.936, 20.496], [3.713, 9.566, 18.652], [7.088, 0.374, 20.408], [9.02, 2.784, 24.531], [2.026, 0.343, 24.481], [0.278, 1.635, 24.109], [0.282, 0.381, 22.526], [7.508, 5.332, 16.945], [9.034, 9.472, 23.012], [9.032, 0.344, 24.483], [0.277, 3.108, 22.723], [3.779, 6.883, 24.107], [7.392, 9.737, 18.772], [2.137, 6.949, 20.121], [5.529, 8.033, 24.535], [7.166, 5.97, 20.362], [5.524, 0.343, 24.468], [0.479, 0.359, 20.399], [7.287, 0.376, 22.525], [2.03, 4.221, 23.004], [9.06, 4.583, 20.779], [1.99, 4.417, 20.847], [7.19, 4.563, 18.848], [5.602, 3.106, 19.049], [5.542, 9.619, 20.926], [9.024, 4.218, 23.006], [7.265, 5.63, 22.525], [0.346, 5.965, 20.304], [3.775, 0.066, 20.344], [8.889, 7.131, 20.692], [5.522, 4.223, 23.008], [2.031, 2.785, 24.532], [7.766, 9.99, 14.98], [2.029, 8.035, 24.533], [0.194, 0.667, 15.597], [2.011, 9.618, 20.93], [3.873, 6.963, 17.478], [7.284, 8.354, 22.723], [9.021, 9.923, 20.843], [5.524, 5.591, 24.486], [2.568, 2.008, 15.199], [3.767, 0.374, 22.52], [8.913, 3.708, 17.124], [5.53, 9.465, 23.004], [5.522, 2.783, 24.532], [0.401, 4.624, 18.73], [3.78, 8.35, 22.715], [2.315, 1.5, 20.16], [3.774, 1.634, 24.101], [2.007, 3.158, 19.097], [3.776, 3.098, 22.707], [5.533, 4.427, 20.829], [7.278, 6.883, 24.109], [0.282, 8.354, 22.713], [0.284, 5.631, 22.52], [7.272, 3.103, 22.713], [9.096, 3.4, 19.148], [0.282, 6.887, 24.103], [2.031, 9.471, 23.006], [3.783, 5.627, 22.524], [0.302, 4.798, 16.279], [7.564, 7.022, 18.346], [0.014, 2.189, 19.751], [7.275, 1.637, 24.103], [9.034, 8.033, 24.535], [2.339, 5.04, 16.626], [5.276, 1.506, 20.191], [9.278, 6.111, 16.36], [3.64, 4.706, 18.873], [6.039, 1.861, 14.784], [0.596, 8.427, 15.733], [10.472, 7.189, 18.69], [9.063, 7.963, 14.87], [0.071, 9.794, 18.774], [4.15, 2.165, 13.184], [1.338, 9.749, 13.923], [1.77, 8.324, 17.776], [8.306, 1.761, 15.439], [5.22, 4.677, 16.91], [5.587, 8.558, 17.702], [4.796, 10.335, 16.145], [6.352, 2.13, 17.403], [5.669, 10.07, 13.838], [2.579, 6.434, 12.852], [4.701, 1.737, 16.377], [1.642, 1.255, 12.893], [5.849, 3.206, 13.187], [7.647, 2.164, 19.731]]}, "structure_after_r2SCAN": {"cell_angstrom": [10.5, 10.5, 30.0], "elements": "Si Si O O O Si O Si Si O O Si O O Si O O O O O O Si O O Si Si Si Si O O O Si O O O O Si O Si O O O O O Si O O O Si O O Si O Si O O Si O O O Si O Si O O O O O Si O Si O O O O Hf O Hf O Hf O O Hf O Hf Hf O O Hf O O O Hf O Hf O Hf O O O Hf O Hf O Hf Hf O Hf O O O O O O O O O O O O Hf O O O O Hf Hf O O Hf O O O Hf Hf Hf O Hf O O Hf O O O O O O O O La O O La La La O La O O La O Zr O Zr O", "tags": "011011000100011110110110101111011001110111111100100100111010000011000100212111112222122221121212211111221112212111212121221212121222212221112211111111111111111111111", "positions_angstrom": [[5.265, 9.789, 6.521], [7.548, 5.748, 9.55], [0.869, 2.56, 17.182], [4.364, 3.748, 6.926], [8.58, 5.227, 10.683], [1.259, 5.315, 13.072], [2.082, 4.79, 7.576], [4.171, 7.804, 8.534], [0.012, 1.104, 7.248], [4.959, 7.568, 12.404], [4.382, 6.175, 8.253], [0.307, 8.926, 6.256], [2.952, 1.602, 7.731], [9.751, 2.906, 11.246], [8.891, 9.189, 11.464], [7.659, 2.128, 12.788], [4.969, 5.034, 13.62], [5.263, 8.869, 7.898], [7.591, 2.165, 10.086], [9.853, 8.734, 12.68], [6.665, 4.502, 9.046], [6.471, 7.355, 11.844], [1.802, 2.924, 9.482], [0.81, 10.486, 6.359], [0.812, 1.978, 15.693], [8.231, 9.89, 6.493], [3.379, 7.736, 12.871], [6.269, 5.72, 14.24], [0.277, 5.66, 14.314], [2.614, 8.857, 11.888], [0.596, 0.721, 8.746], [3.472, 5.278, 17.178], [8.944, 0.303, 11.334], [3.448, 6.298, 5.885], [4.139, 8.991, 5.595], [6.343, 6.757, 15.5], [3.62, 9.706, 10.858], [5.711, 3.554, 11.244], [2.056, 1.378, 9.064], [3.465, 8.577, 14.236], [9.233, 8.375, 10.095], [-0.136, 3.091, 14.963], [6.544, 6.759, 10.365], [7.085, 4.398, 14.791], [9.985, 4.409, 10.661], [4.829, 10.306, 11.679], [1.498, 8.148, 5.465], [10.365, 4.466, 9.052], [8.496, 1.871, 11.4], [6.758, 9.815, 5.834], [2.825, 8.132, 7.676], [6.322, 3.13, 9.834], [8.307, 6.558, 8.345], [2.994, 7.885, 6.068], [4.024, 8.353, 10.008], [2.804, 0.343, 10.047], [2.423, 2.378, 13.395], [8.932, 0.849, 6.884], [7.331, 8.748, 11.93], [9.318, 9.075, 5.567], [3.603, 5.219, 7.146], [0.397, 2.699, 7.137], [4.455, 2.186, 7.532], [5.073, 0.924, 6.695], [2.033, 3.921, 13.297], [0.502, 5.206, 11.627], [5.297, 2.321, 8.931], [10.45, 8.149, 7.674], [1.056, 3.74, 8.246], [7.154, 6.447, 13.036], [9.045, 8.014, 8.504], [8.076, 9.159, 7.926], [1.675, 5.497, 24.334], [5.114, 6.871, 19.998], [8.67, 5.497, 24.331], [8.655, 8.372, 19.081], [3.518, 2.301, 17.995], [3.446, 5.844, 20.356], [3.376, 9.502, 18.507], [6.744, 0.277, 20.276], [8.664, 2.687, 24.39], [1.669, 0.246, 24.34], [-0.078, 1.538, 23.968], [-0.075, 0.285, 22.385], [7.199, 5.233, 16.818], [8.677, 9.376, 22.871], [8.675, 0.248, 24.342], [-0.079, 3.011, 22.582], [3.422, 6.787, 23.967], [7.064, 9.654, 18.641], [1.797, 6.849, 20.044], [5.172, 7.936, 24.394], [6.839, 5.881, 20.233], [5.168, 0.246, 24.327], [0.127, 0.271, 20.258], [6.93, 0.279, 22.384], [1.673, 4.124, 22.863], [8.721, 4.485, 20.652], [1.649, 4.315, 20.714], [6.875, 4.476, 18.72], [5.285, 3.014, 18.949], [5.19, 9.523, 20.785], [8.668, 4.122, 22.865], [6.908, 5.533, 22.384], [0.006, 5.871, 20.181], [3.43, -0.021, 20.203], [8.547, 7.047, 20.584], [5.165, 4.126, 22.867], [1.675, 2.689, 24.391], [7.656, 9.876, 14.917], [1.672, 7.939, 24.392], [0.046, 0.604, 15.478], [1.657, 9.53, 20.782], [3.546, 6.873, 17.424], [6.927, 8.257, 22.582], [8.678, 9.818, 20.716], [5.168, 5.494, 24.345], [2.38, 1.976, 15.1], [3.41, 0.277, 22.379], [8.612, 3.604, 16.987], [5.173, 9.368, 22.863], [5.165, 2.687, 24.391], [0.07, 4.544, 18.599], [3.424, 8.253, 22.574], [1.968, 1.404, 20.013], [3.417, 1.537, 23.96], [1.69, 3.071, 18.973], [3.42, 3.001, 22.566], [5.191, 4.338, 20.697], [6.922, 6.786, 23.968], [-0.075, 8.257, 22.572], [-0.073, 5.534, 22.38], [6.915, 3.007, 22.572], [8.756, 3.301, 19.017], [-0.075, 6.79, 23.962], [1.674, 9.375, 22.865], [3.427, 5.53, 22.383], [0.005, 4.697, 16.199], [7.239, 6.929, 18.235], [-0.312, 2.092, 19.574], [6.918, 1.54, 23.963], [8.678, 7.937, 24.394], [2.035, 4.979, 16.487], [4.948, 1.401, 20.063], [8.982, 6.016, 16.283], [3.304, 4.613, 18.737], [5.87, 1.756, 14.687], [0.435, 8.378, 15.604], [10.144, 7.101, 18.585], [8.939, 7.822, 14.75], [-0.288, 9.714, 18.634], [3.979, 2.205, 13.089], [1.223, 9.743, 13.818], [1.457, 8.249, 17.689], [8.165, 1.645, 15.305], [4.903, 4.617, 16.769], [5.274, 8.457, 17.593], [4.62, 10.3, 16.09], [6.086, 2.124, 17.313], [5.58, 9.973, 13.816], [2.417, 6.463, 12.89], [4.474, 1.698, 16.254], [1.48, 1.273, 12.781], [5.713, 3.182, 13.153], [7.325, 2.077, 19.655]]}, "run_times": ["melt and quench of 2 cells with the learned potential PET-MAD, 64 runs (165 atoms): 2,070 to 5,464 s each on 4 vCPUs (AMD EPYC, Intel Xeon).", "r²SCAN relaxation, 128 runs (165 atoms): 116 to 907 s each on 16 vCPUs (AMD EPYC, Intel Xeon).", "HSE06 single point, 4 runs (165 atoms): 551 to 879 s each on 16 vCPUs (AMD EPYC, Intel Xeon)."]}